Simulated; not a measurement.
{"formula": "NaHgRhF6", "space_group": "P-31c", "property": "refractive index and optical absorption", "method": {"name": "r²SCAN by independent particles, moved to HSE06's gap, without excitons, local fields, phonons or spin–orbit coupling", "program": "dft"}, "notes": ["If this gap lies between the filled and the empty d levels of Rh, excitations within that shell can absorb light far below it.", "The onsets share the error of HSE06's gap. In our tests on 13 compounds of Ru, Rh or Os without moments, to which it gave under 2.3 eV, HSE06's gap was always wider than the measured one, by 0.35 eV on average.", "Coordinates of k are in the reciprocal axes of the conventional cell.", "The remaining notes are on the crystal's structure and ground state.", "In our tests on compounds of Rh, Ir, Pd, Pt or Au with oxygen or a halogen, the gap in r²SCAN was typically 30 to 50% narrower than HSE06's, which may itself be too wide."], "caution": "Some of these results are doubtful; see the notes after them.", "structure": {"cell": {"a": 5.542, "c": 9.368}, "sites": [["Na", "2c", "1/3", "2/3", 0.25], ["Hg", "2b", 0, 0, 0], ["Rh", "2d", "2/3", "1/3", 0.25], ["F", "12i", 0.0352, 0.371, 0.6318]], "relaxed_in": "r²SCAN", "starting_structure": "a calculated one from the Alexandria database"}, "values": {"refractive_index_at_long_wavelengths": 1.7, "electronic_permittivity": 2.9, "refractive_index_at_589_nm": 1.75, "refractive_index_at_589_nm_by_polarisation": {"across c": 1.75, "along c": 1.74}, "birefringence_at_long_wavelengths": 0.016, "birefringence_at_589_nm": 0.014, "abbe_number": 18, "onset_of_direct_absorption_at_1_per_μm_eV": 3.5, "onset_above_band_gap_eV": 0.14, "onset_of_direct_absorption_at_10_per_μm_eV": 3.63, "direct_absorption_at_589_nm_per_μm": 0, "efficiency_of_an_ideal_solar_cell_0.5_μm_thick_by_direct_absorption_percent": 1.3}, "ground_state": {"method": "r²SCAN", "program": "dft", "energy_above_hull_meV_per_atom": 11, "magnetic_order": "none"}, "notes_on_the_results": {"notes": ["The shift to HSE06's gap, of 1.75 eV, is probably set by d or f levels. It would then be false for the other transitions, and this spectrum far from the real one.", "Every transition is moved up by 1.75 eV, which makes the least direct gap 3.40 eV, as in HSE06. The band gap in HSE06 is 3.35 eV, and without phonons nothing is absorbed between the two.", "The transition across r²SCAN's least direct gap, at a point near k = (0.65, −0.3, 0.34), is forbidden or nearly so: its Kane energy 2|p|²/m is under 0.01 eV. No transition at that point up to 3.0 eV higher has a mean Kane energy of 1 eV.", "The polarisations' onsets lie close together: their spread, from where one reaches 1 per μm to where all do, is 0.03 eV.", "Up to 10 eV, the mean ε₂, smoothed by 0.1 eV, has peaks of 2.0 at 3.9 eV, 0.51 at 4.9 eV, 2.8 at 7.0 eV and 3.8 at 7.8 eV.", "The shift exceeds the gap that it corrects, so the strength of the absorption near the edge is uncertain. If p, d or f levels of Hg form a band edge, spin–orbit coupling mixes them, which can brighten a weak or forbidden transition, though not one that parity forbids.", "Spin–orbit coupling, which is left out, narrows the least direct gap by 0.10 eV, and may move the onsets by as much."], "on_the_method": {"known_error": "In our test on pyrite, in which so large a shift was set by d levels, this method put the edge of absorption over 1 eV too high."}}, "run_times": {"this_property": ["HSE06 single point with band energies (18 atoms, 48 k-points, bands at 5 k-points): 42 s on 16 vCPUs (Intel Xeon).", "r²SCAN single point with independent-particle optics (18 atoms, 75 k-points, 152 bands, k·p interpolation between the k-points): 53 s on 4 vCPUs (AMD EPYC).", "r²SCAN single point with independent-particle optics (18 atoms, 75 k-points, 1 k-point for the optics, 36 empty bands): 12 s on 4 vCPUs (AMD EPYC).", "Together these used 16 vCPU-minutes."]}}